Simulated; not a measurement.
{"formula": "ZnNiFeO(PO4)2", "space_group": "Pnma", "property": "magnetic ground state among collinear orders", "method": {"name": "r²SCAN+U (U = 2.4 eV on Ni and 2.5 eV on Fe)", "program": "dft", "known_error": "On oxides and halides with a U in our tests, it told rightly whether a magnet has a net moment or is an antiferromagnet in 158 of 184, missed measured ordered moments by 0.3 μB on average, and gave an order to 10 of 11 that really have none. Its competing phases and elements may have used any of our builds. Put on one zero, their energies agreed within 0.13 meV per atom in nine of ten, but about one magnetic run in fifty ended in another state."}, "notes": ["The moments are spins alone, and a site's is that within a sphere whose radius is about 0.4 of its atom's shortest bond.", "A label such as O1 counts that element's sites, in the structure's order.", "In our tests on oxides, the gap in r²SCAN with a U missed measured ones by 0.5 eV on average, and was about as often too wide as too narrow."], "caution": "Some of these results are doubtful; see the notes after them.", "structure": {"cell": {"a": 13.978, "b": 6.153, "c": 7.258}, "sites": [["Zn", "4c", 0.2147, 0.25, 0.0707], ["Ni", "4a", 0, 0, 0], ["Fe", "4c", 0.118, 0.25, 0.6434], ["P", "4c", 0.3062, 0.25, 0.6226], ["P", "4c", 0.4273, 0.25, 0.1431], ["O", "4c", 0.0024, 0.25, 0.5045], ["O", "4c", 0.0516, 0.25, 0.8687], ["O", "4c", 0.2309, 0.25, 0.4676], ["O", "4c", 0.2462, 0.25, 0.8024], ["O", "4c", 0.475, 0.25, 0.3343], ["O", "8d", 0.1351, 0.536, 0.1135], ["O", "8d", 0.1428, 0.5596, 0.6296]], "relaxed_in": "r²SCAN+U (U = 2.4 eV on Ni and 2.5 eV on Fe)", "starting_structure": "a calculated one from the Materials Project"}, "values": {"magnetic_order": "antiferromagnetic", "kind_of_order_is_decided_in_this_method": true, "net_moment_μB_per_formula_unit": 0.0, "site_moments_μB": {"Ni": [1.41, -1.41], "Fe": [3.78, -3.78], "O1": [0.08, -0.08], "O2": [0.1, -0.1], "O3": [0.05, -0.05], "O4": [0.05, -0.05], "O7": [0.04, -0.04]}, "list_of_orders": [{"order": "the ground state's order (spins opposed in none of the Ni–Ni pairs at 3.08 Å, none of the Fe–Ni pairs at 3.43 Å, all of the Fe–Fe pairs at 4.97 Å and half of the Fe–Ni pairs at 5.65 Å)", "energy_meV_per_magnetic_atom": -2.9}, {"order": "spins opposed in none of the Ni–Ni pairs at 3.08 Å, none of the Fe–Ni pairs at 3.43 Å, none of the Fe–Fe pairs at 4.97 Å and all of the Fe–Ni pairs at 5.65 Å", "energy_meV_per_magnetic_atom": -0.5}, {"order": "parallel spins", "energy_meV_per_magnetic_atom": 0}, {"order": "spins opposed in all of the Ni–Ni pairs at 3.08 Å, half of the Fe–Ni pairs at 3.43 Å, all of the Fe–Fe pairs at 4.97 Å and half of the Fe–Ni pairs at 5.65 Å", "energy_meV_per_magnetic_atom": 30}, {"order": "Fe opposed to Ni (spins opposed in none of the Ni–Ni pairs at 3.08 Å, all of the Fe–Ni pairs at 3.43 Å, none of the Fe–Fe pairs at 4.97 Å and all of the Fe–Ni pairs at 5.65 Å)", "energy_meV_per_magnetic_atom": 90}]}, "ground_state": {"method": "r²SCAN+U", "program": "dft", "energy_above_hull_meV_per_atom": 91}, "notes_on_the_results": {"notes": ["By their coarse meshes of k-points, the list's energies can be several meV off.", "Spins are parallel out to 3.43 Å, and opposed in all of the Fe–Fe pairs at 4.97 Å and in all of the Fe–Ni pairs at 5.19 Å.", "This is the lowest state found from 33 collinear starts. The list's distances and energies, per Ni or Fe atom, are from rougher runs with fewer k-points, on the structure relaxed from parallel spins. With the full k-points, and relaxed only where that promised a gain, this state lies 2.9 meV per Ni or Fe atom below parallel spins. Relaxing this order promised next to no gain, so its structure is the one to which the parallel start relaxed. The list leaves out further states, from +14.9 up. In the list, the state at +90 is a metal.", "The electrons with a U may settle in several states, and this is the lowest that a search found in this cell."]}}